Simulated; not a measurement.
{"formula": "Sc3Pt5", "space_group": "Cmmm", "property": "plasma frequency and Fermi velocity", "method": {"name": "r²SCAN", "program": "The DFT code and BoltzTraP2 26.3.1", "known_error": "In our tests on 28 metals, its plasma frequencies missed the measured ones by 13% in the median and were mostly too high, most of all in the magnets Fe and FeSn, at 1.7 and 2.6 times the measured."}, "notes": ["BoltzTraP2 interpolated the bands from 638 irreducible k-points. The sums over the Fermi surface are at 300 K, without spin–orbit coupling. The plasma frequency is Drude's, unscreened. All electrons are taken to have one mean free path λ, which isn't calculated. Correlations that make electrons heavier are left out."], "structure": {"cell": {"a": 7.526, "b": 8.286, "c": 4.286}, "sites": [["Sc", "2a", 0, 0, 0], ["Sc", "4j", 0, 0.2885, 0.5], ["Pt", "2b", 0.5, 0, 0], ["Pt", "4e", 0.25, 0.25, 0], ["Pt", "4h", 0.2157, 0, 0.5]], "relaxed_in": "r²SCAN", "starting_structure": "a calculated one from the Alexandria database"}, "values": {"plasma_frequency_eV": 3.89, "rms_fermi_velocity_1e5_m_per_s": 4.7, "resistivity_times_mean_free_path_1e-16_ohm_m2": 16.3, "lowest_plasma_frequency_eV": 3.08, "highest_plasma_frequency_eV": 4.46, "resistivity_times_mean_free_path_along_best_axis_1e-16_ohm_m2": 13.0, "resistivity_times_mean_free_path_along_worst_axis_1e-16_ohm_m2": 23.7}, "ground_state": {"method": "r²SCAN", "program": "dft", "energy_above_hull_meV_per_atom": 30, "magnetic_order": "none"}, "notes_on_the_results": {"notes": ["The plasma frequency is 4.46 eV along a, 4.00 along c and 3.08 along b, with a root mean square of 3.89. On their own k-mesh, these sums have 0.44 states per eV and atom at the Fermi level.", "The resistivity times λ is 13.0 × 10⁻¹⁶ Ω m² along a, 15.4 along c and 23.7 along b, with a harmonic mean of 16.3."]}, "run_times": {"this_property": ["r²SCAN single point with band energies (8 atoms, 336 k-points, bands at 100 k-points): 18 s on 4 vCPUs (AMD EPYC).", "r²SCAN single point with band energies, 4 runs (8 atoms, 336 k-points): from 10 s (bands at 258 k-points) to 18 s (bands at 320 k-points) on 16 vCPUs (AMD EPYC), summing to 55 s.", "BoltzTraP2, band interpolation and Boltzmann transport, 3 runs (8 atoms, 6 bands): from 4 s (100 irreducible k-points) to 6 s (638 irreducible k-points) on 4 vCPUs (Intel Xeon), summing to 15 s.", "Together these used 17 vCPU-minutes."]}}